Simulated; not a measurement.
{"formula": "FeBr2", "space_group": "P-3m1", "property": "relaxed structure and ground state", "method": {"name": "r²SCAN", "program": "dft", "in_general": "The crystal is relaxed with density functional theory in a plane-wave PAW code, using r²SCAN, a meta-GGA functional, with spin. DFT starts from a learned potential's guess (PET-MAD or PET-OMat) where that lies near the starting structure, and from the starting structure too where the guess goes far. A few collinear magnetic orders are tried wherever a moment survives, and the relaxation keeps the starting symmetry unless such an order lowers it. All this is at 0 K, for perfectly ordered crystals, without zero-point energy, spin–orbit coupling, a Hubbard U or long-range dispersion forces."}, "caution": "Some of these results are doubtful; see the notes after them.", "values": {"volume_Å3_per_atom": 26.48, "density_g_per_cm3": 4.51, "formation_energy_eV_per_atom": -0.719, "cohesive_energy_eV_per_atom": 3.16, "band_gap_eV": 0.83, "least_direct_gap_eV": 0.83, "magnetic_order": "antiferromagnetic", "net_spin_moment_μB_per_formula_unit": 0.0, "largest_atomic_spin_moment_μB": 3.55}, "structure": {"cell": {"a": 3.763, "c": 6.477}, "sites": [["Fe", "1a", 0, 0, 0], ["Br", "2d", "1/3", "2/3", 0.2281]], "relaxed_in": "r²SCAN", "starting_structure": "a measured one from the Crystallography Open Database", "before_relaxation": {"space_group": "P-3m1", "cell": {"a": 3.776, "c": 6.227}, "sites": [["Fe", "1a", 0, 0, 0], ["Br", "2d", "1/3", "2/3", 0.2381]]}}, "measured": ["Measured at an unlisted temperature: a = 3.776 Å and c = 6.227 Å (Zeitschrift für Kristallographie - New Crystal Structures 216, 510, 2001; COD 8101148). The relaxed volume is 3.3% larger. In the measured cell, the relaxed fractional coordinates put every atom within 0.07 Å of its measured place."], "notes_on_the_results": {"notes": ["Relaxed FeBr₂: space group P-3m1, 3 atoms in the primitive cell, 26.48 Å³ per atom, 4.51 g/cm³", "Neighbours: Fe has 6 Br at 2.63 Å [FeBr₆ octahedron]. Br has 3 Fe at 2.63 Å. The shortest Fe–Fe distance is 3.76 Å.", "The strongest bonds, judged by their lengths, form layers, and the shortest contact between those is Br–Br at 4.14 Å.", "DFT ends in this structure both from the starting structure and from a learned potential's guess.", "Formation energy: −0.719 eV per atom, from ferromagnetic bcc Fe (space group Im-3m) and solid Br₂ (space group Cmce).", "Magnetism: undecided, since the states that were compared may fill their orbitals differently. The results here are for the one that ends lowest, which is antiferromagnetic, with no net moment. Spins are opposed in 2/3 of the Fe–Fe pairs at 3.76 Å. The moments within atomic spheres, whose radii are about 0.4 of each atom's shortest bond and so grow with it, are Fe ±3.55, Br ±0.03 μB.", "This is the lowest state found from 12 collinear starts. On the structure relaxed from parallel spins, rougher runs with fewer k-points give the states these energies in meV per Fe, by the share of Fe–Fe pairs that are opposed: this order (2/3 at 3.73 Å, 1/3 at 6.46 Å and all at 6.50 Å), −111; 2/3 at 3.73 Å, 1/3 at 6.46 Å and none at 6.50 Å, −111; 1/3 at 3.73 Å, 2/3 at 6.46 Å and none at 6.50 Å, −107; 2/3 at 3.73 Å, 2/3 at 6.46 Å and none at 6.50 Å, −8.6; parallel, 0. With each relaxed and with the full k-points, this state lies 116 meV per Fe below parallel spins. The list leaves out further states, from −8.0 up. In the list, the states at −8.6 and 0 are metals.", "The starting symmetry leaves electrons in a partly filled degenerate level, which this order's lower symmetry splits. Parallel spins weren't found with it split alike, so the difference between the two isn't a coupling of spins alone, and isn't counted as one.", "This order strains the crystal by up to 1.0% and shifts atoms by up to 0.01 Å, which is averaged out in the structure above. Before that averaging, Fe has 6 Br (2 at 2.61, 2 at 2.62 and 2 at 2.65 Å).", "Band gap (r²SCAN): 0.83 eV, direct. That is in the zone of the magnetic cell, which is 4 times as large as the crystal's primitive cell and folds its bands."]}, "run_times": {"this_calculation": ["r²SCAN single point, 16 runs: from 4 s (3 atoms, 144 k-points, spin-polarised) to 41 s (6 atoms, 144 k-points, spin-polarised, light settings) on 4 vCPUs, summing to 4.0 min.", "r²SCAN single point (12 atoms, 72 k-points, spin-polarised, light settings): 13 s on 16 vCPUs (AMD EPYC).", "r²SCAN relaxation, 3 runs (3 atoms, spin-polarised): from 15 s (240 k-points, 5 steps) to 2.4 min (576 k-points, 11 steps) on 4 vCPUs, summing to 3.0 min.", "r²SCAN relaxation, 7 runs (spin-polarised): from 31 s (6 atoms, 560 k-points, 2 steps) to 1.9 min (12 atoms, 72 k-points, 15 steps) on 16 vCPUs, summing to 7.5 min.", "r²SCAN single point with band energies, 2 runs (12 atoms, 120 k-points, spin-polarised): 11 s (bands at 5 k-points) and 30 s (bands at 122 k-points) on 16 vCPUs (AMD EPYC).", "Together these used 2.7 vCPU-hours."]}}